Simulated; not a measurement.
{"formula": "BeP2", "space_group": "C2/c", "property": "point defect", "of": {"defect": "Si on P's site", "site": ["P", "4e", 0, 0.5578, 0.25]}, "method": {"name": "DD-RSH-CAM supercell at one k-point, with the atoms held where r²SCAN left them after a search in PBEsol, and corrected for its size", "program": "VASP 6.6.1, with our DFT code for the band gap and the permittivities, and pydefect 0.10.1 for the correction", "known_error": "Four deep acceptors' levels were 0.4 to 1.2 eV deeper than measured."}, "notes": ["Charges from +1 to −1 were calculated, in a supercell of 72 atoms whose images lie 10.0 Å apart. There, at one mean-value k-point, away from Γ, VASP relaxed eight defect structures with PBEsol, and then, with r²SCAN, the best at each charge that the defect held. A relaxation stops, often at its first step in the second functional, once it is predicted to gain under 4 meV more in the first or 8 meV in the second, and that gain is counted. One that runs out of steps may have up to 50 meV left. The size correction (after Kumagai and Oba) uses a static permittivity of 9.2 to 9.4 by axis. Of three sites it is on the one that is lowest at a charge of −1, by 0.10 and 0.36 eV in PBEsol. Its other charges were started only there, and on another site its levels may differ. Of the five sites that P has, only three were calculated.", "Only the nearest neighbours are listed, so longer bonds may be left out."], "caution": "Some of these results are doubtful; see the notes after them.", "structure": {"cell": {"a": 10.041, "b": 10.04, "c": 7.923, "beta": 108.42}, "sites": [["Be", "8f", 0.0835, 0.1864, 0.0765], ["Be", "8f", 0.1703, 0.4394, 0.4269], ["P", "4e", 0, 0.067, 0.25], ["P", "4e", 0, 0.5578, 0.25], ["P", "8f", 0.0807, 0.312, 0.5796], ["P", "8f", 0.1659, 0.064, 0.9158], ["P", "8f", 0.2462, 0.3122, 0.2531]], "relaxed_in": "r²SCAN", "starting_structure": "a calculated one from the Materials Project"}, "values": {"host_band_gap_eV": 1.58, "stable_charges": [0, -1], "transition_levels": [{"charges": "0/-1", "above_valence_band_eV": null, "below_conduction_band_eV": null}]}, "ground_state": {"method": "r²SCAN", "program": "our DFT code", "energy_above_hull_meV_per_atom": 0, "magnetic_order": "none"}, "notes_on_the_results": {"notes": ["VASP then ran DD-RSH-CAM on two of the defect's structures and on the perfect cell, with the atoms held. Those are the states that were stable in r²SCAN or might become so, and the hybrid hasn't tested any other charge. The valence-band top is the perfect cell's highest level, moved by r²SCAN's step from its k-point to the true top, and the gap of 1.6 eV is DD-RSH-CAM's by our DFT code. DD-RSH-CAM's share of exact exchange falls from 100% at short range to 11% at long range, which is the inverse of the crystal's electronic permittivity, and is half way between at 0.4 Å.", "A carrier is widely spread in the hybrid. In so small a cell its exchange with itself and the size correction then make its level too deep, so that isn't settled. In our tests such acceptors came out 0.15 to 0.35 eV deeper than measured.", "As the Fermi level rises through the gap, the defect's charge goes from 0 to −1. (0/−1) isn't settled, and came out 0.48 eV above the valence-band top and 1.11 eV below the conduction-band bottom. No positive state was found to be stable in the gap.", "Counting from the valence-band top, the study from r²SCAN's energies, in HSE06's gap of 1.5 eV, has (0/−1) at 0.25 eV. That puts (0/−1) 1.30 eV below HSE06's conduction-band bottom.", "At a charge of −1, it has 2 Be at 2.22 Å and 2 P at 2.26 Å, where P had 2 Be at 2.19 Å and 2 P at 2.21 Å. At a charge of 0, with one unpaired electron, it has 2 Be at 2.22 to 2.26 Å and 2 P at 2.25 Å, where P had 2 Be at 2.19 Å and 2 P at 2.21 Å.", "At a charge of 0 a carrier has a wide orbital, which in so small a cell gains up to 0.20 eV too much by exchange with itself, so it may be bound that much less.", "The remaining notes are on the crystal's structure and ground state.", "At its size, the gap in r²SCAN is typically 20 to 40% too narrow, by our tests, and can be under half the real one."]}, "run_times": {"this_property": ["Our DFT code, r²SCAN DFPT permittivity and Born charges with their ground state (24 atoms, 60 k-points, further k-points of its own for the field's response): 44 s on 16 vCPUs (AMD EPYC).", "Our DFT code, RPA@r²SCAN dielectric matrix at one q-point with its ground state (24 atoms, 2 k-points, 1,581 empty bands, 150 eV screening cutoff): 64 s on 16 vCPUs (Intel Xeon).", "Our DFT code, DD-RSH-CAM single point (24 atoms, 45 k-points): 1.8 min on 16 vCPUs (AMD EPYC).", "Our DFT code, DD-RSH-CAM's screened stand-in single point with band energies (24 atoms, 45 k-points, bands at 4 k-points): 3.3 min on 16 vCPUs (AMD EPYC).", "Our DFT code, r²SCAN single point (24 atoms, 32 k-points): 19 s on 4 vCPUs (Intel Xeon).", "Our DFT code, HSE06 single point with band energies (24 atoms, 45 k-points, bands at 4 k-points): 2.4 min on 16 vCPUs (AMD EPYC).", "Our DFT code, r²SCAN single point with band energies (24 atoms, 48 k-points, bands at 4 k-points): 22 s on 4 vCPUs (Intel Xeon).", "Our DFT code, r²SCAN DFPT Γ-point phonons, permittivity and Born charges with their ground state (24 atoms, 60 k-points, further k-points of its own for the field's response): 52 s on 16 vCPUs (AMD EPYC).", "pydefect, finite-size charge corrections, 8 runs: 2 to 3 s each on 4 vCPUs (AMD EPYC), summing to 20 s.", "Its runs, timed or not, include those on the perfect crystal, and the semilocal search for the defect's structures."]}}